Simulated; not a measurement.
{"formula": "C4H12Cl2FeO4", "space_group": "P2_1/c", "property": "band gap and magnetic moments under pressure", "method": {"name": "r²SCAN+rVV10, from cells of slightly less and more volume with the shape and atoms relaxed, at 0 K", "program": "dft", "known_error": "In our tests of r²SCAN on nine mostly stiff crystals without moments, the gap's dE/d ln V was on average 1.0 eV from the measured one and its dE/dP 7 meV per GPa, though a soft crystal's error per GPa can be many times that, and those tests say nothing of a magnet's slopes."}, "notes": ["Its molecules, chains or layers are only weakly bound to one another, so the modulus, and any slope per GPa, is rough.", "The remaining notes are on the crystal's structure and ground state.", "Without a U, the gap in r²SCAN+rVV10 of a compound with moments on an open d shell can be several times too narrow.", "r²SCAN+rVV10 can choose the wrong magnetic order, or give one to a crystal that really has none."], "caution": "Some of these results are doubtful; see the notes after them.", "values": {"gap_slope_with_pressure_meV_per_GPa": 28.1, "gap_slope_with_log_volume_eV": -0.42, "least_direct_gap_slope_with_log_volume_eV": -0.39, "log_moment_slope_with_log_volume": -0.01, "hydrostatic_bulk_modulus_GPa": 14.9}, "structure": {"cell": {"a": 6.777, "b": 9.263, "c": 7.947, "beta": 118.72}, "sites": [["Fe", "2a", 0, 0, 0], ["H", "4e", 0.0634, 0.0891, 0.3435], ["H", "4e", 0.1084, 0.5774, 0.858], ["H", "4e", 0.2642, 0.2073, 0.8661], ["H", "4e", 0.3294, 0.5143, 0.223], ["H", "4e", 0.4726, 0.6218, 0.7541], ["H", "4e", 0.4485, 0.704, 0.4487], ["C", "4e", 0.4082, 0.1384, 0.9515], ["C", "4e", 0.4711, 0.0516, 0.8241], ["O", "4e", 0.1178, 0.0106, 0.2935], ["O", "4e", 0.3449, 0.0439, 0.0615], ["Cl", "4e", 0.0638, 0.7389, 0.0274]], "relaxed_in": "r²SCAN+rVV10", "starting_structure": "a measured one from the Crystallography Open Database"}, "ground_state": {"method": "r²SCAN+rVV10", "program": "dft", "energy_above_hull_meV_per_atom": 125, "band_gap_eV": 1.24, "magnetic_order": "antiferromagnetic"}, "notes_on_the_results": {"notes": ["With 2% less and more volume (steps of 0.02 in ln V), and the shape and atoms relaxed, in the same magnetic order, the pressure changes by +0.32 and −0.27 GPa, which is a bulk modulus of 14.9 GPa. Each 1% of volume changes a by 0.26%, b by 0.09% and c by 0.29%, and the angles too.", "The r²SCAN+rVV10 gap changes by +8 meV when squeezed and by −8 meV when stretched, so dE/d ln V is −0.42 eV and dE/dP is 28.1 meV per GPa.", "The least direct gap changes by +8 meV when squeezed and by −8 meV when stretched, so its dE/d ln V is −0.39 eV and its dE/dP is 26.5 meV per GPa.", "The integral of the spin density's size, which is 0.18 μB per atom, changes by +0.01% when squeezed and by −0.02% when stretched, so d ln m/d ln V is −0.01.", "A slope of under 1 eV in the volume is within the method's error, so even its sign is unsure."]}, "run_times": {"this_property": ["r²SCAN+rVV10 relaxation in a fixed cell, 9 runs (46 atoms, 90 k-points, spin-polarised): from 76 s (3 steps) to 3.4 min (7 steps) on 16 vCPUs (AMD EPYC), summing to 19 min.", "r²SCAN+rVV10 single point with band energies, 3 runs (46 atoms, 90 k-points, spin-polarised): from 44 s (bands at 46 k-points) to 55 s (bands at 48 k-points) on 16 vCPUs (AMD EPYC), summing to 2.5 min.", "Together these used 5.8 vCPU-hours."]}}